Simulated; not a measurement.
{"formula": "CuS", "space_group": "P6_3/mmc", "property": "each d shell's own U and V, and the gap and moments with them", "method": {"name": "linear response for U and V in r²SCAN, starting from the crystal as relaxed in r²SCAN", "program": "dft", "settings": {"element": "Cu"}, "run_in": "r²SCAN+U+V", "as_run": ["Linear response in the DFT code, in r²SCAN, gives this crystal no U. Cu has a full d shell, with every orbital at least 95% filled, and a full shell barely responds to a shift of its levels, so that a U from it would mean nothing."], "in_general": "U, the repulsion within a d shell, and V, that with the ligands' p shells, come from their occupations' response to shifted levels, self-consistently in r²SCAN, on the ground state's structure and magnetic order. A U belongs to its functional and orbitals, here the 2+ ions'. Gaps missed measured ones by 0.4 eV on average in chlorides, bromides and chalcogenides, and 1 in oxides. MnF₂'s is over 3 eV too narrow. The DFT code calculates the states, their responses and each U and V. Our own scripts take means, gaps and orbitals' shares from its outputs, and the middle of any V that it gives only as a range."}, "structure": {"cell": {"a": 3.771, "c": 16.34}, "sites": [["Cu", "2c", "1/3", "2/3", 0.25], ["Cu", "4f", "1/3", "2/3", 0.6071], ["S", "2d", "1/3", "2/3", 0.75], ["S", "4e", 0, 0, 0.0643]], "relaxed_in": "r²SCAN", "starting_structure": "a measured one from the Crystallography Open Database"}, "values": {"mean_U_by_linear_response_in_r²SCAN_in_eV": null, "mean_V_to_the_ligands_by_linear_response_in_r²SCAN_in_eV": null, "band_gap_by_r²SCAN+U+V_in_eV": null, "band_gap_by_r²SCAN+U_with_its_own_U_and_no_V_in_eV": null, "largest_moment_of_an_atom_by_r²SCAN+U+V_in_μB": null}, "notes_on_the_results": {"notes": ["Linear response in the DFT code, in r²SCAN, gives this crystal no U. Cu has a full d shell, with every orbital at least 95% filled, and a full shell barely responds to a shift of its levels, so that a U from it would mean nothing."]}, "run_times": {"this_calculation": ["r²SCAN+U+V ground state (12 atoms, 25 k-points): 3 s on 16 vCPUs (AMD EPYC)."]}}